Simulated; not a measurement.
{"formula": "InTe", "space_group": "Fm-3m", "property": "relaxed structure and ground state", "method": {"name": "r²SCAN+D3", "program": "dft", "in_general": "The crystal is relaxed with density functional theory in a plane-wave PAW code, using r²SCAN+D3, with spin. That is r²SCAN, a meta-GGA functional, with the D3(BJ) correction for dispersion forces. DFT starts from a learned potential's guess (PET-MAD or PET-OMat) where that lies near the starting structure, and from the starting structure too where the guess goes far. A few collinear magnetic orders are tried wherever a moment survives, and the relaxation keeps the starting symmetry unless such an order lowers it. All this is at 0 K, for perfectly ordered crystals, without zero-point energy, spin–orbit coupling or a Hubbard U. D3 adds an attraction between pairs of atoms, whose strength goes by their elements and their numbers of neighbours. It is used with Becke–Johnson damping and without its three-body term. D4 has one, but its pair terms differ too, since they depend on charges and have other fitted numbers. In the binding between layers, chains or molecules, that difference outweighed the triples in about half of 38 crystals that we compared. For some elements the pairs' strength can change abruptly with the number of neighbours, which put steps of up to 75 meV per atom in the energies of their measured crystals as we scaled the cells. Such steps turned up with Cr, Mn, Fe, Co, Ni, Ge, Mo, Tc, Ru, Pd, In, Sn, W, Re, Tl and Pb, though seldom with some of them."}, "notes": ["The dispersion term of r²SCAN+D3 can change abruptly with an atom's number of neighbours. As we scaled measured crystals' cells, this put steps of up to 5 meV per atom in the energies of some with In. We didn't check this crystal or its elements' references for such a step. One could make its cell and energy wrong."], "values": {"volume_Å3_per_atom": 29.61, "density_g_per_cm3": 6.8, "formation_energy_eV_per_atom": -0.393, "band_gap_eV": 0.0, "magnetic_order": "none"}, "structure": {"cell": {"a": 6.188}, "sites": [["In", "4a", 0, 0, 0], ["Te", "4b", 0.5, 0.5, 0.5]], "relaxed_in": "r²SCAN+D3", "starting_structure": "a measured one from the Crystallography Open Database", "before_relaxation": {"space_group": "Fm-3m", "cell": {"a": 6.16}, "sites": [["In", "4a", 0, 0, 0], ["Te", "4b", 0.5, 0.5, 0.5]]}}, "measured": ["Measured at an unlisted temperature: a = 6.160 Å (Science 147, 1569, 1965; COD 1539306). That crystal was made under high pressure. The relaxed volume is 1.4% larger."], "notes_on_the_results": {"notes": ["Relaxed InTe: space group Fm-3m, 2 atoms in the primitive cell, 29.61 Å³ per atom, 6.80 g/cm³", "Neighbours: In has 6 Te at 3.09 Å [InTe₆ octahedron]. Te has 6 In at 3.09 Å.", "Formation energy: −0.393 eV per atom, from fcc In (space group Fm-3m, not its usual form) and trigonal Te (space group P3_121).", "Magnetism: no moments survive from a start with parallel spins. The first, coarse run had moments, which died in the relaxation.", "Band gap (r²SCAN+D3): none, so it is a metal. The density of states at the Fermi level, averaged over about 0.1 eV, is 0.45 per eV per atom."]}, "run_times": {"this_calculation": ["r²SCAN+D3 single point, 3 runs (2 atoms): from 4 s (5×5×5 k-mesh, spin-polarised) to 4 s (1,024 k-points, light settings) on 4 vCPUs (AMD EPYC), summing to 12 s.", "r²SCAN+D3 relaxation, 3 runs (2 atoms): from 7 s (15×15×15 k-mesh, 4 steps) to 10 s (12×12×12 k-mesh, spin-polarised, 5 steps) on 4 vCPUs, summing to 26 s.", "r²SCAN+D3 single point with band energies (2 atoms, 9×9×9 k-mesh, bands at 132 k-points): 6 s on 4 vCPUs (AMD EPYC).", "s-dftd3, D3 dispersion energies at several volumes (2 atoms): 1 s on 4 vCPUs (AMD EPYC).", "Together these used 3.0 vCPU-minutes."]}}